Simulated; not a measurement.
{"formula": "RbNiUSe3", "space_group": "Cmcm", "property": "plasma frequency and Fermi velocity", "method": {"name": "r²SCAN+rVV10", "program": "The DFT code and BoltzTraP2 26.3.1", "known_error": "In our tests on 28 metals, its plasma frequencies missed the measured ones by 13% in the median and were mostly too high, most of all in the magnets Fe and FeSn, at 1.7 and 2.6 times the measured."}, "notes": ["BoltzTraP2 interpolated the bands from 339 irreducible k-points. The sums over the Fermi surface are at 300 K, without spin–orbit coupling. The plasma frequency is Drude's, unscreened. All electrons are taken to have one mean free path λ, which isn't calculated. Correlations that make electrons heavier are left out.", "In reality an actinide's 5f bands are much changed by spin–orbit coupling and by correlation, which are left out, so these figures are only a rough guide wherever those bands reach the Fermi level.", "These are the figures of the magnetic order that is given, and can change much with that order.", "The remaining notes are on the crystal's structure and ground state.", "A partly filled 5f shell has several states in r²SCAN, and a calculation can end in one that is up to 0.1 eV per atom above the lowest, with another gap and another ranking of the magnetic orders.", "The ground state's moments on uranium are the spins alone, without the orbital moments that spin–orbit coupling brings. The real moments on uranium, and their order, may be quite different, or they may vanish.", "r²SCAN puts the filled 5f levels of uranium too high and the empty ones too low, which can close a gap, and then makes its magnetic order unreliable.", "Without a U, r²SCAN+rVV10 can turn an insulating sulfide or selenide with moments into a metal, as r²SCAN did GaV₄S₈ in our tests, though most such metals had no gap in HSE06 either.", "r²SCAN+rVV10 can give a metal moments that are too large, or that the real one lacks, and can choose the wrong order."], "caution": "Some of these results are doubtful; see the notes after them.", "structure": {"cell": {"a": 4.018, "b": 14.953, "c": 10.625}, "sites": [["Rb", "4c", 0, 0.2591, 0.25], ["Ni", "4c", 0, 0.5333, 0.25], ["U", "4a", 0, 0, 0], ["Se", "4c", 0, 0.9434, 0.25], ["Se", "8f", 0, 0.3749, 0.5648]], "relaxed_in": "r²SCAN+rVV10", "starting_structure": "a calculated one from the Open Quantum Materials Database"}, "values": {"plasma_frequency_eV": 1.31, "rms_fermi_velocity_1e5_m_per_s": 2.34, "resistivity_times_mean_free_path_1e-16_ohm_m2": 68.6, "lowest_plasma_frequency_eV": 0.14, "highest_plasma_frequency_eV": 2.09, "resistivity_times_mean_free_path_along_best_axis_1e-16_ohm_m2": 27.5, "resistivity_times_mean_free_path_along_worst_axis_1e-16_ohm_m2": null, "spin_polarisation_of_current_percent": 100}, "ground_state": {"method": "r²SCAN+rVV10", "program": "dft", "energy_above_hull_meV_per_atom": 0, "magnetic_order": "ferrimagnetic", "kind_of_order_is_decided_in_this_method": false}, "notes_on_the_results": {"notes": ["The plasma frequency is 2.09 eV along a, 0.90 along c and 0.14 along b, with a root mean square of 1.31.", "The resistivity times λ is 27.5 × 10⁻¹⁶ Ω m² along a, 139 along c and 5400 along b, with a harmonic mean of 68.6. A product of over 999 isn't given as a value, since it is only rough, and the k-mesh's noise can make it far too low.", "The mean plasma frequency is 1.31 eV for the majority spin and 0.00 eV for the minority spin, which add in squares. In these sums the two spins have 0.32 and 0.00 states per eV and atom. With one relaxation time, the current's spin polarisation is 100%, in favour of the majority spin.", "A plasma frequency under 0.2 eV may be mostly the k-mesh's noise.", "The remaining notes are on the crystal's structure and ground state.", "The magnetic order is undecided, since the lowest states are too close to rank with confidence."]}, "run_times": {"this_property": ["r²SCAN+rVV10 single point with band energies, 5 runs (12 atoms, 288 k-points, spin-polarised): from 32 s (bands at 66 k-points) to 1.9 min (bands at 339 k-points) on 16 vCPUs, summing to 6.2 min.", "BoltzTraP2, band interpolation and Boltzmann transport, 3 runs (12 atoms): from 4 s (12 bands, 66 irreducible k-points) to 4 s (12 bands, 339 irreducible k-points) on 4 vCPUs (AMD EPYC), summing to 12 s.", "Together these used 1.7 vCPU-hours."]}}